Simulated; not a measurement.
{"formula": "Ca3Ta3NbN8", "space_group": "R-3m", "property": "orbital make-up of the electronic states", "method": {"name": "r²SCAN, with Löwdin's projections of the states", "program": "our DFT code", "known_error": "In our tests on 61 crystals, our DFT code and VASP agreed within 0.05 eV on a centre and 1 point on a share nine times in ten, but another choice of orbitals often changes a share by 10 to 60% of itself, and typically moves a centre by 0.1 eV, or by 0.3 for an early metal's d and 0.7 for a metal's p."}, "notes": ["Our DFT code projects the states on free atoms' orbitals, made orthogonal by Löwdin's method, and our own script averages over energy, so counts and shares are approximate.", "A shell's centre is the mean energy of the middle 80% of its filled states, over all its element's atoms, and its marks are the means around their 10% and 90% points. Its count includes its share of the bonds, so a formally empty shell has one too.", "What a shell has below the lowest energy that is counted, as in the 2s bands of N, O and F, is left out, so its count can be short.", "Energies are from the Fermi level, and states are counted down to −12 eV. A shell may have gaps between its marks, so its centre is a mean and needn't be a level. Weight in a distant band can pull a mark far out, and the centre too.", "Densities of states are of both spins, and are converged to about 5%, except beside narrow peaks and in dips. Those at the Fermi level are averaged over about 0.1 eV, so beside a steep edge they take in its tail.", "The rest of the states lies in shells that aren't named, such as most elements' outer s, or in no orbital, as between the atoms. Most metals' empty p shells aren't projected on, so their neighbours' counts and shares take in part of that weight.", "The empty d shell of Ca is projected on for the shares, and not for the counts.", "The d shell of Ca is wide enough to take in part of the neighbours' states, so its weight at the Fermi level can be too high.", "These states are calculated without spin–orbit coupling, which would split Ta 5d."], "structure": {"cell": {"a": 6.248, "c": 16.822}, "sites": [["Ca", "9d", 0.5, 0, 0.5], ["Ta", "9e", 0.5, 0, 0], ["Nb", "3a", 0, 0, 0], ["N", "6c", 0, 0, 0.2618], ["N", "18h", 0.1673, 0.8327, 0.5998]], "relaxed_in": "r²SCAN", "starting_structure": "a calculated one from the Alexandria database"}, "values": {"filled_shells": {"Ta 5d": {"electrons_per_atom": 2.8, "centre_eV": -5.1, "lower_mark_eV": -6.7, "upper_mark_eV": -1.5}, "Nb 4d": {"electrons_per_atom": 3.0, "centre_eV": -5.23, "lower_mark_eV": -6.9, "upper_mark_eV": -2.1}, "N 2p": {"electrons_per_atom": 4.3, "centre_eV": -4.48, "lower_mark_eV": -6.4, "upper_mark_eV": -2.6}}, "states_at_the_fermi_level_per_eV_per_atom": 0.22, "mean_states_per_eV_per_atom_in_ranges_from_the_fermi_level": {"−1.5 to 0 eV": 0.089, "−0.3 to 0 eV": 0.19, "0 to 0.3 eV": 0.29, "0 to 1.5 eV": 0.36}, "shares_at_the_fermi_level_percent": {"Ta 5d": 46, "N 2p": 24, "Ca 3d": 13, "Nb 4d": 12, "the rest": 5}, "states_at_the_fermi_level_per_eV_per_atom_of_its_element": {"Ca 3d": 0.14, "Ta 5d": 0.5, "Nb 4d": 0.4, "N 2p": 0.096}}, "ground_state": {"method": "r²SCAN", "program": "our DFT code", "energy_above_hull_meV_per_atom": 53, "magnetic_order": "none"}, "notes_on_the_results": {"notes": ["Within 1.5 eV of the Fermi level the density of states, per eV and atom and averaged over about 0.1 eV, is highest (0.56) at +0.55 eV. It stays above half of that from +0.12 to +1.13 eV. Unaveraged, it is under 0.002, as in a gap or a very light band, from about −1.77 to −1.47 eV."]}, "run_times": {"this_property": ["Our DFT code, r²SCAN single point with density of states, 2 runs (15 atoms, 7×7×7 k-mesh, 13×13×13 k-mesh for the density of states): 25 to 26 s each on 16 vCPUs (AMD EPYC).", "Of these, the runs added for the analysis of the shells (methods run: r²SCAN) used 6.9 vCPU-minutes.", "Of these, the runs added for the analysis of the Fermi level (methods run: r²SCAN) used 6.7 vCPU-minutes.", "A calculation may also rest on runs that weren't added for it."]}}